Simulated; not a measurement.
{"formula": "VPt6In", "space_group": "P4/mmm", "property": "phonon-limited electrical resistivity", "method": {"name": "An attempt at harmonic phonons and their coupling to each spin's electrons by linear response in PBEsol, without spin–orbit coupling, and then at the Boltzmann equation with the spins held as they came out, whose result our own script scales to the converged plasma energies", "program": "dft"}, "notes": ["Magnons and disorder of the spins are left out. They add to the resistivity and mix the two spins' currents, the more so the nearer the ordering temperature is, which isn't calculated here. Spin–orbit coupling, which mixes the spins, is left out too, and may matter with Pt.", "These numbers are for spins that are held in order, which can itself make directions differ. If the real crystal orders only below 300 K, or not at all, then at 300 K its current isn't polarised, and any disordered moments may scatter more than the phonons do.", "It's in PBEsol since we don't run r²SCAN's linear response on magnets.", "The remaining notes are on the crystal's structure and ground state.", "r²SCAN can give a metal moments that are too large, or that the real one lacks, and can choose the wrong order."], "caution": "Some of these results are doubtful; see the notes after them.", "structure": {"cell": {"a": 3.947, "c": 7.94}, "sites": [["V", "1a", 0, 0, 0], ["Pt", "1c", 0.5, 0.5, 0], ["Pt", "1d", 0.5, 0.5, 0.5], ["Pt", "4i", 0, 0.5, 0.2372], ["In", "1b", 0, 0, 0.5]], "relaxed_in": "r²SCAN", "starting_structure": "a calculated one from the Alexandria database"}, "values": {"resistivity_300K_microohm_cm": null}, "ground_state": {"method": "r²SCAN", "program": "dft", "energy_above_hull_meV_per_atom": 0, "magnetic_order": "antiferromagnetic", "kind_of_order_is_decided_in_this_method": false}, "notes_on_the_results": {"notes": ["No value is given. PBEsol loses or turns 48% of its moments, so the response would be of another state than the ground state's. Either state may be the real one.", "The run's numbers follow all the same. They may be far off.", "The DFT code relaxed the crystal again in PBEsol, starting from the ground state's magnetic order, where its volume is 1.9% smaller. The moments within its atoms' spheres are 49% below the ground state's. Linear response gave its harmonic phonons and their coupling to each spin's electrons, on a mesh that stands for a supercell 12 Å wide.", "With the spins held as they came out, the Boltzmann equation gives a perfect crystal 37.9 μΩ cm from phonons at 300 K, as the inverse of its mean conductivity. It is 30.9 in the plane of a and b, and 69.2 along c. The mean free path, weighted by the current, is 5.97 nm.", "Carriers, in PBEsol: those of each spin have a plasma energy of 2.09 eV and 0.34 states per eV per atom, with λ = 0.31 and λ_tr = 0.34. λ_tr counts each collision by how much it turns the current.", "The two spins conduct alike along every direction, so the current isn't polarised.", "By Drude's formula, the resistivity is scaled from the plasma energies on the Fermi surface's mesh to the converged ones. On half as many points along each axis of that mesh, it differs by up to 2%. For any spin that carries much of the current, the full mesh's density of states is within 3% of the converged one. The phonons' own mesh wasn't refined. The phonons were calculated directly at none of the wavevectors that would double the magnetic cell, so an instability there could be missed.", "The remaining notes are on the crystal's structure and ground state.", "The magnetic order is undecided, since the lowest states are too close to rank with confidence."], "on_the_method": {"known_error": "It leaves out magnons and disorder of the spins, and in our tests it gave 0.24 to 0.79 times the measured resistivities of seven magnets that are ordered at 300 K, and Fe's current a polarisation of 21%, against 77% measured in a film (arXiv:2412.20531). Those runs had passed the checks that this one failed."}}, "run_times": {"this_property": ["PBEsol single point (16 atoms, 32 k-points, spin-polarised): 18 s on 4 vCPUs (Intel Xeon).", "PBEsol single point (16 atoms, 392 k-points, spin-polarised): 18 s on 16 vCPUs (Intel Xeon).", "PBEsol relaxation (16 atoms, 196 k-points, spin-polarised, 5 steps): 15 s on 16 vCPUs (Intel Xeon).", "PBEsol DFPT electron–phonon coupling with its ground state and Boltzmann resistivity (16 atoms, 243 k-points, 9-point q-mesh, 4,608-point fine k- and q-mesh, spin-polarised): 2.0 h on 60 vCPUs (Intel Xeon).", "Together these used 122 vCPU-hours."]}}